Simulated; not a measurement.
{"formula": "BaCu4VO(PO4)4", "space_group": "P42_12", "property": "electric field gradients and quadrupole couplings", "method": {"name": "r²SCAN+U (U = 3 eV on Cu and 1 eV on V)", "program": "dft", "known_error": "In our tests on 74 crystals, none a known magnet or with a U, 83 quadrupole couplings lay typically 10% from the measured ones, but small ones can be far off, and in four salts with nearly degenerate d orbitals Fe's Mössbauer splittings were mostly 1.6 to 3 times too large."}, "notes": ["The gradients are for atoms at rest. Vzz is the tensor's principal value of largest size. A coupling is the size of eQVzz/h, for the isotope's tabulated quadrupole moment Q (Stone, IAEA, INDC(NDS)-0833, 2021). A site's number counts its element's sites in the structure's order.", "The gradients are those of the magnetic state, whose order, uneven filling of the orbitals or slight distortion can give a site a gradient or an asymmetry that the structure's symmetry forbids. Where it makes a site's atoms differ, the largest is given. An NQR line leaves out the hyperfine field of that order, which would split it.", "The remaining notes are on the crystal's structure and ground state.", "In our tests on ten oxides and oxychlorides of divalent Cu, the gap in r²SCAN with a U missed measured ones by 0.4 eV on average, and was from 1.0 too narrow to 0.4 too wide.", "r²SCAN+U can choose the wrong magnetic order, or give one to a crystal that really has none."], "caution": "The crystal's structure or ground state is in some doubt; see the notes after the results.", "structure": {"cell": {"a": 9.564, "c": 7.183}, "sites": [["Ba", "2a", 0, 0, 0], ["Cu", "8g", 0.0165, 0.2664, 0.403], ["V", "2c", 0, 0.5, 0.9795], ["P", "8g", 0.1864, 0.7218, 0.7383], ["O", "2c", 0, 0.5, 0.2074], ["O", "8g", 0.0982, 0.6693, 0.9014], ["O", "8g", 0.1201, 0.8408, 0.2717], ["O", "8g", 0.1328, 0.653, 0.5533], ["O", "8g", 0.1585, 0.1836, 0.2431]], "relaxed_in": "r²SCAN+U (U = 3 eV on Cu and 1 eV on V)", "starting_structure": "a measured one from the Crystallography Open Database"}, "values": {"sites": {"Ba": {"Vzz_1e21_V_per_m2": -8.65, "asymmetry": 0.72, "isotope": "137Ba", "quadrupole_coupling_size_MHz": 49.4, "highest_NQR_line_MHz": 26.7}, "Cu": {"Vzz_1e21_V_per_m2": -11.3, "asymmetry": 0.04, "Vzz_axis": "at 85° to its shortest bond (to O)", "isotope": "63Cu", "quadrupole_coupling_size_MHz": 60.1, "highest_NQR_line_MHz": 30.0}, "V": {"Vzz_1e21_V_per_m2": 8.98, "asymmetry": 0.0, "isotope": "51V", "quadrupole_coupling_size_MHz": 11.3, "highest_NQR_line_MHz": 2.42}, "P": {"Vzz_1e21_V_per_m2": 2.05, "asymmetry": 0.35}, "O1": {"Vzz_1e21_V_per_m2": 0.58, "asymmetry": 0.06, "isotope": "17O", "quadrupole_coupling_size_MHz": 0.361, "highest_NQR_line_MHz": 0.108}, "O2": {"Vzz_1e21_V_per_m2": 9.81, "asymmetry": 0.37, "isotope": "17O", "quadrupole_coupling_size_MHz": 6.08, "highest_NQR_line_MHz": 1.78}, "O3": {"Vzz_1e21_V_per_m2": 9.43, "asymmetry": 0.39, "isotope": "17O", "quadrupole_coupling_size_MHz": 5.84, "highest_NQR_line_MHz": 1.7}, "O4": {"Vzz_1e21_V_per_m2": -10.3, "asymmetry": 0.8, "isotope": "17O", "quadrupole_coupling_size_MHz": 6.39, "highest_NQR_line_MHz": 1.75}, "O5": {"Vzz_1e21_V_per_m2": 9.03, "asymmetry": 0.55, "isotope": "17O", "quadrupole_coupling_size_MHz": 5.59, "highest_NQR_line_MHz": 1.59}}}, "ground_state": {"method": "r²SCAN+U", "program": "dft", "energy_above_hull_meV_per_atom": 0, "magnetic_order": "antiferromagnetic"}, "notes_on_the_results": {"notes": ["Among the atoms of Cu, Vzz lies along 8 different directions.", "By Löwdin's projections, Cu's d orbitals hold 9.25 electrons, and dxy + dx²−y² − (dxz + dyz)/2 − dz² is −0.66, with z along the axis of Vzz. These counts move charge from anions to cations, so they compare only between sites with like neighbours, and to about 0.03 electron. A positive imbalance makes Vzz more positive, but uneven p orbitals, which aren't counted, often outweigh it.", "The remaining notes are on the crystal's structure and ground state.", "The electrons with a U may settle in several states, and this is the lowest that a search found in this cell."]}, "run_times": {"this_property": ["r²SCAN+U single point with electric field gradients (108 atoms, 32 k-points, spin-polarised): 7.6 min on 16 vCPUs (AMD EPYC).", "r²SCAN+U single point (108 atoms, 32 k-points, spin-polarised): 4.0 min on 32 vCPUs (AMD EPYC).", "Together these used 4.1 vCPU-hours."]}}